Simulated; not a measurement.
{"series": "The residual resistivity of RuAl (CsCl type) with defects, about 12 for each 100 of all the crystal's sites", "what_changes": "the defect", "about": "These values are gathered from the members' own records, and the series may have further members that aren't given here. A pair of members is compared in the methods that have both. The methods disagree on it if two put it in opposite orders, each by more than any stated margin, and it's otherwise too close to tell if one is within that margin. Signs are counted likewise. A percentage is null where the mean size is within the margin. Agreement between methods doesn't show that they're right.", "quantities": [{"quantity": "the residual resistivity, in µΩ·cm", "methods_and_checks": [{"for": ["Al on sites of Ru", "Cl on sites of Ru", "Cu on sites of Ru", "F on sites of Ru", "Ge on sites of Al", "Hf on sites of Al", "In on sites of Ru", "Mg on sites of Ru", "Mo on sites of Al", "Nb on sites of Al", "Ni on sites of Ru", "P on sites of Al", "Pd on sites of Ru", "Pt on sites of Ru", "Re on sites of Al", "Ru on sites of Al", "S on sites of Al", "Si on sites of Al", "Sn on sites of Al", "Ta on sites of Al", "Ti on sites of Al", "W on sites of Al", "Zn on sites of Ru", "Zr on sites of Al", "vacancies on sites of Al", "vacancies on sites of Ru"], "about": "The Kubo–Greenwood formula on plane-wave DFT in VASP, with our own extrapolation from an added scattering rate η to none, in three random supercells of about 200 sites, with their atoms at rest after relaxations by a learned potential and then PBEsol. The cells' scatter leaves a value unsure by several per cent or more, in all the methods alike, so close members' order is unsure. We didn't calculate whether a crystal would hold so much disorder. We compared about 680 of our results with about 3 defects for each 100 sites, in PBEsol, with the dilute limit by another method and program, which they needn't match exactly. In hosts with ample carriers, about 530 defects with no spin gave a median of 0.99 times that limit, with four fifths between 0.78 and 1.22 times, and all between 0.3 and 2.5. Another 70 weak scatterers, whose limit is under 5 µΩ·cm, gave 0.8 to 2.3 times, and 34 that were run with spin 0.2 to 1.9. In semimetals and other hosts with few carriers, 46 gave 0.1 to 3.3 times. That leaves out the cases that we call unresolved and ten whose guests lay in another place, and no larger amount was compared. The functionals share these errors, so their spread is no bound on them. This method narrowly passed its lab check on crystals. r²SCAN (or PBEsol, for three with moments) was off by a factor of 1.32 on average, where our limit for passing is 1.35, against the measured residual resistivities of 21 crystals with 2 to 26% of vacancies or solutes. It gave 0.6 to 1.3 times the measured value, but 3.5 times for one nitride whose perfect crystal is unstable. It put in the right order all ten pairs that differ only in amount, and whose measured values differ by over 20%. None had interstitials or exchanged atoms, and none was of NiAl, TiN, Ru, Mo, Rh or Ir."}, {"for": ["B between the sites", "C between the sites", "H between the sites", "N between the sites", "O between the sites"], "about": "The Kubo–Greenwood formula on plane-wave DFT in VASP, with our own extrapolation from an added scattering rate η to none, in three random supercells of about 200 sites, with their atoms at rest after relaxations by a learned potential and then PBEsol. That potential alone chose the place between the sites. The cells' scatter leaves a value unsure by several per cent or more, in all the methods alike, so close members' order is unsure. We didn't calculate whether a crystal would hold so much disorder. We compared about 680 of our results with about 3 defects for each 100 sites, in PBEsol, with the dilute limit by another method and program, which they needn't match exactly. In hosts with ample carriers, about 530 defects with no spin gave a median of 0.99 times that limit, with four fifths between 0.78 and 1.22 times, and all between 0.3 and 2.5. Another 70 weak scatterers, whose limit is under 5 µΩ·cm, gave 0.8 to 2.3 times, and 34 that were run with spin 0.2 to 1.9. In semimetals and other hosts with few carriers, 46 gave 0.1 to 3.3 times. That leaves out the cases that we call unresolved and ten whose guests lay in another place, and no larger amount was compared. The functionals share these errors, so their spread is no bound on them. This method narrowly passed its lab check on crystals. r²SCAN (or PBEsol, for three with moments) was off by a factor of 1.32 on average, where our limit for passing is 1.35, against the measured residual resistivities of 21 crystals with 2 to 26% of vacancies or solutes. It gave 0.6 to 1.3 times the measured value, but 3.5 times for one nitride whose perfect crystal is unstable. It put in the right order all ten pairs that differ only in amount, and whose measured values differ by over 20%. None had interstitials or exchanged atoms, and none was of NiAl, TiN, Ru, Mo, Rh or Ir."}], "members": [{"member": "Al on sites of Ru", "r²SCAN": 124.0, "PBEsol": 124.0, "LDA": 123.0}, {"member": "B between the sites", "r²SCAN": 41.4, "PBEsol": 41.1, "LDA": 40.8}, {"member": "C between the sites", "r²SCAN": 87.6, "PBEsol": 84.7, "LDA": 83.4}, {"member": "Cl on sites of Ru", "note": "Above about 300 µΩ·cm, localisation and the functionals' too small gaps matter, so the true value may be far higher. In the relaxation up to 13% of a cell's atoms on sites moved by over 0.6 Å, so the lattice has partly rebuilt itself, and the name says only how it began.", "r²SCAN": 322.0, "PBEsol": 289.0, "LDA": 286.0}, {"member": "Cu on sites of Ru", "r²SCAN": 56.3, "PBEsol": 56.4, "LDA": 56.4}, {"member": "F on sites of Ru", "note": "In the relaxation up to 12% of a cell's atoms on sites moved by over 0.6 Å, so the lattice has partly rebuilt itself, and the name says only how it began.", "r²SCAN": 158.0, "PBEsol": 147.0, "LDA": 146.0}, {"member": "Ge on sites of Al", "r²SCAN": 4.4, "PBEsol": 4.0, "LDA": 4.0}, {"member": "H between the sites", "r²SCAN": 8.6, "PBEsol": 8.5, "LDA": 8.4}, {"member": "Hf on sites of Al", "r²SCAN": 40.4, "PBEsol": 41.7, "LDA": 42.2}, {"member": "In on sites of Ru", "r²SCAN": 115.0, "PBEsol": 112.0, "LDA": 111.0}, {"member": "Mg on sites of Ru", "r²SCAN": 117.0, "PBEsol": 113.0, "LDA": 112.0}, {"member": "Mo on sites of Al", "r²SCAN": 152.0, "PBEsol": 135.0, "LDA": 134.0}, {"member": "N between the sites", "r²SCAN": 91.8, "PBEsol": 90.2, "LDA": 89.9}, {"member": "Nb on sites of Al", "r²SCAN": 69.7, "PBEsol": 66.8, "LDA": 66.9}, {"member": "Ni on sites of Ru", "r²SCAN": 27.0, "PBEsol": 28.4, "LDA": 28.8}, {"member": "O between the sites", "note": "In r²SCAN, PBEsol and LDA the cells differ so much that the value is over 15% unsure.", "r²SCAN": 180.0, "PBEsol": 157.0, "LDA": 157.0}, {"member": "P on sites of Al", "r²SCAN": 19.0, "PBEsol": 20.2, "LDA": 20.2}, {"member": "Pd on sites of Ru", "r²SCAN": 23.4, "PBEsol": 23.7, "LDA": 23.7}, {"member": "Pt on sites of Ru", "r²SCAN": 13.6, "PBEsol": 14.0, "LDA": 14.0}, {"member": "Re on sites of Al", "r²SCAN": 203.0, "PBEsol": 178.0, "LDA": 177.0}, {"member": "Ru on sites of Al", "note": "Its moments began parallel, and its electrons' spins never flip. Unaligned moments or spin–orbit coupling could raise the value. r²SCAN tends to overestimate metals' moments. ", "PBEsol": 133.0, "r²SCAN": 140.0, "LDA": 131.0}, {"member": "S on sites of Al", "r²SCAN": 49.9, "PBEsol": 50.1, "LDA": 50.2}, {"member": "Si on sites of Al", "r²SCAN": 4.4, "PBEsol": 4.2, "LDA": 4.2}, {"member": "Sn on sites of Al", "note": "In PBEsol and LDA a higher range of η moves the value by over 20%.", "r²SCAN": 2.9, "PBEsol": 2.8, "LDA": 2.8}, {"member": "Ta on sites of Al", "r²SCAN": 60.5, "PBEsol": 58.5, "LDA": 59.0}, {"member": "Ti on sites of Al", "r²SCAN": 33.9, "PBEsol": 35.2, "LDA": 35.6}, {"member": "W on sites of Al", "r²SCAN": 134.0, "PBEsol": 122.0, "LDA": 122.0}, {"member": "Zn on sites of Ru", "r²SCAN": 102.0, "PBEsol": 97.7, "LDA": 96.7}, {"member": "Zr on sites of Al", "r²SCAN": 47.5, "PBEsol": 47.8, "LDA": 47.9}, {"member": "vacancies on sites of Al", "note": "Its moments began parallel, and its electrons' spins never flip. Unaligned moments or spin–orbit coupling could raise the value. r²SCAN tends to overestimate metals' moments. These vacancies began as plain ones. In our other runs a lone one on some or all of those sites is only metastable, as it's lower once an atom of the other element has moved into it. We didn't calculate that form's resistivity.", "PBEsol": 75.5, "r²SCAN": 83.6, "LDA": 74.7}, {"member": "vacancies on sites of Ru", "r²SCAN": 75.2, "PBEsol": 74.6, "LDA": 74.5}], "agreement": {"margin": 2.0, "all methods": {"on_each_member's_sign": {"agree": 31, "disagree": 0}, "on_each_pair's_order": {"agree": 457, "disagree": 0, "too_close_to_tell": 8}}, "PBEsol against r²SCAN": {"on_each_member's_sign": {"agree": 31, "disagree": 0}, "on_each_pair's_order": {"agree": 457, "disagree": 0, "too_close_to_tell": 8}, "mean_difference": -4.9, "mean_absolute_difference_as_percent_of_the_mean_size": 6.4, "mean_absolute_difference_in_changes_between_members_as_percent_of_their_mean_size": 10.6}, "LDA against r²SCAN": {"on_each_member's_sign": {"agree": 31, "disagree": 0}, "on_each_pair's_order": {"agree": 458, "disagree": 0, "too_close_to_tell": 7}, "mean_difference": -5.32, "mean_absolute_difference_as_percent_of_the_mean_size": 7.0, "mean_absolute_difference_in_changes_between_members_as_percent_of_their_mean_size": 11.4}}}]}